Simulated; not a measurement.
{"formula": "BaMo4O8(PO4)2", "space_group": "I-42m", "property": "point defect", "of": {"defect": "Fe on Mo's site"}, "method": {"name": "DD-RSH-CAM supercell at one k-point, with the atoms held where r²SCAN left them after a search in PBEsol, and corrected for its size", "program": "VASP 6.6.1, with our DFT code for the band gap and the permittivities, and pydefect 0.10.1 for the correction", "known_error": "Only four levels of V to Ni in semiconductors were checked, which were 0.5 eV from measured ones on average and up to 1.2."}, "notes": ["Charges from 0 to −4 were calculated, in a supercell of 92 atoms whose images lie 10.6 Å apart. There, at one mean-value k-point, away from Γ, VASP relaxed 23 defect structures with PBEsol, and then, with r²SCAN, the best at each charge that the defect held. A relaxation stops, often at its first step in the second functional, once it is predicted to gain under 4 meV more in the first or 8 meV in the second, and that gain is counted. One that runs out of steps may have up to 50 meV left. The size correction (after Kumagai and Oba) uses a static permittivity of 7.6 to 9.0 by axis.", "VASP then ran DD-RSH-CAM on five of the defect's structures and on the perfect cell, with the atoms held. Those are the states that were stable in r²SCAN or might become so, with any other spin that lay lowest in PBEsol but that neither of the two could hold, and the hybrid hasn't tested any other charge. The valence-band top is the perfect cell's highest level, moved by r²SCAN's step from its k-point to the true top, and the gap of 4.5 eV is DD-RSH-CAM's by our DFT code. DD-RSH-CAM's share of exact exchange falls from 100% at short range to 27% at long range, which is the inverse of the crystal's electronic permittivity, and is half way between at 0.3 Å. Where a band edge is made of d levels whose shell isn't full, DD-RSH-CAM's gap can be far too wide: by 1 to 3 eV in the monoxides from MnO to NiO (Liu et al., 2020, J. Phys.: Condens. Matter 32, 015502). In our tests it is 0.7 eV too wide in TiO₂, whose shell is empty, and in LiCoO₂, whose cobalt has no moment, it is 6.5 eV where HSE06 gives 4.2.", "The remaining notes are on the crystal's structure and ground state.", "The gap in r²SCAN is typically 20 to 30% too narrow, by our tests."], "caution": "Some of these results are doubtful; see the notes after them.", "structure": {"cell": {"a": 7.475, "c": 11.254}, "sites": [["Ba", "2a", 0, 0, 0], ["Mo", "8i", 0.1219, 0.1219, 0.3697], ["P", "4c", 0, 0.5, 0], ["O", "8i", 0.1291, 0.1291, 0.5865], ["O", "8i", 0.1411, 0.1411, 0.2211], ["O", "16j", 0.1144, 0.3744, 0.9222]], "relaxed_in": "r²SCAN", "starting_structure": "a measured one from the Crystallography Open Database"}, "values": {"stable_charges": null, "transition_levels": null}, "ground_state": {"method": "r²SCAN", "program": "our DFT code", "energy_above_hull_meV_per_atom": 0, "magnetic_order": "none"}, "notes_on_the_results": {"notes": ["Its levels in DD-RSH-CAM aren't settled, since not every run finished soundly.", "Counting from the valence-band top, the study from r²SCAN's energies, in HSE06's gap of 3.2 eV, has (0/−1) at 1.20 eV. That puts (0/−1) 2.01 eV below HSE06's conduction-band bottom.", "These further numbers aren't settled. By DD-RSH-CAM's own states, at −1, −2 and −4, the charge is −1 throughout the gap."]}, "run_times": {"this_property": ["Our DFT code, r²SCAN DFPT permittivity and Born charges with their ground state (23 atoms, 75 k-points, further k-points of its own for the field's response): 15 s on 16 vCPUs (AMD EPYC).", "Our DFT code, RPA@r²SCAN dielectric matrix at one q-point with its ground state (23 atoms, 4 k-points, 1,311 empty bands, 150 eV screening cutoff): 67 s on 16 vCPUs (AMD EPYC).", "Our DFT code, DD-RSH-CAM single point (23 atoms, 3×3×3 k-mesh): 50 s on 16 vCPUs (AMD EPYC).", "Our DFT code, DD-RSH-CAM's screened stand-in single point with band energies (23 atoms, 3×3×3 k-mesh, bands at 5 k-points): 2.6 min on 16 vCPUs (AMD EPYC).", "Our DFT code, r²SCAN single point (23 atoms, 3×3×3 k-mesh): 10 s on 4 vCPUs (AMD EPYC).", "Our DFT code, HSE06 single point with band energies (23 atoms, 3×3×3 k-mesh, bands at 5 k-points): 2.1 min on 16 vCPUs (AMD EPYC).", "Our DFT code, r²SCAN single point with band energies (23 atoms, 75 k-points, bands at 4 k-points): 17 s on 4 vCPUs (AMD EPYC).", "Our DFT code, r²SCAN DFPT Γ-point phonons, permittivity and Born charges with their ground state (23 atoms, 75 k-points, further k-points of its own for the field's response): 71 s on 16 vCPUs (AMD EPYC).", "pydefect, finite-size charge corrections, 27 runs: 2 to 3 s each on 4 vCPUs (AMD EPYC), summing to 65 s.", "Its runs, timed or not, include those on the perfect crystal, and the semilocal search for the defect's structures."]}}